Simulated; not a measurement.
{"formula": "Ag2HgGeSeS3", "space_group": "Cm", "property": "Seebeck coefficient against doping and temperature", "of": {"carriers": "electrons"}, "method": {"name": "Boltzmann equation at a constant relaxation time, on HSE06's bands with spin–orbit coupling, as our own script fitted them to its levels and r²SCAN's", "program": "The DFT code and BoltzTraP2 26.3.1", "known_error": "In our tests on 16 doped crystals with gaps under 1 eV in r²SCAN, it missed 66 measured coefficients by 20 μV/K in the median, and nine in ten by under 70."}, "notes": ["BoltzTraP2 interpolated the bands from 414 k-points that symmetry leaves distinct, and misses further points near the edges by about 1 meV.", "Each mass is that of one parabolic band with as many electrons and the same conductivity or Seebeck coefficient.", "The values without an axis are for grains of all orientations side by side. In so low a symmetry the axes are the conductivity's principal ones, which are found anew at each doping and temperature.", "While one sign of carrier conducts, the coefficient depends on how the relaxation time changes with energy, and not on its length. The second set of values has scattering in proportion to the density of states, which in doped crystals missed measurements by more, nearly always falling short, and sometimes had the wrong sign.", "The highest power factor is sought among the dopings of 10¹⁷ to 10²¹ per cm³ that give the coefficient the carriers' own sign, and leave the Fermi level within 0.5 eV of the gap.", "Doping only moves the Fermi level in the static crystal's bands, which is crude at 10²¹ per cm³. Phonon drag and polarons are left out, and whether the crystal can be so doped or so heated isn't calculated.", "The remaining notes are on the crystal's structure and ground state.", "r²SCAN puts Cu's and Ag's filled d levels too high, so such a compound's gap is typically 0.6 to 1.1 eV too narrow, and can close."], "caution": "Some of these results are doubtful; see the notes after them.", "structure": {"cell": {"a": 8.126, "b": 7.978, "c": 7.123, "beta": 124.17}, "sites": [["Ag", "4b", 0, 0.2253, 0], ["Hg", "2a", 0.4688, 0, 0.4895], ["Ge", "2a", 0.9711, 0, 0.4808], ["Se", "2a", 0.3238, 0, 0.7404], ["S", "2a", 0.8569, 0, 0.7018], ["S", "4b", 0.369, 0.2762, 0.2513]], "relaxed_in": "r²SCAN", "starting_structure": "a calculated one from the Open Quantum Materials Database"}, "values": {"net_doping_per_cm3": [1e+18, 1e+19, 1e+20, 1e+21], "seebeck_coefficient_microvolt_per_K": {"300 K": [-246, -89, -26, null], "600 K": [-337, -158, -52, null], "900 K": [-394, -209, -79, null]}, "seebeck_coefficient_with_scattering_by_density_of_states_microvolt_per_K": {"300 K": [-196, -52, -6, null], "600 K": [-280, -104, -13, null], "900 K": [-331, -146, -22, null]}, "seebeck_coefficient_by_axis_microvolt_per_K": {"best conducting": {"300 K": [-247, -90, -26, null], "600 K": [-339, -159, -53, null], "900 K": [-396, -210, -81, null]}, "second": {"300 K": [-246, -89, -26, null], "600 K": [-337, -157, -51, null], "900 K": [-392, -208, -78, null]}, "third": {"300 K": [-245, -89, -25, null], "600 K": [-336, -157, -51, null], "900 K": [-393, -208, -76, null]}}, "conductivity_over_relaxation_time_1e18_per_ohm_m_s": {"300 K": [0.19, 1.7, 12, null], "600 K": [0.17, 1.6, 11, null], "900 K": [0.15, 1.5, 11, null]}, "conductivity_over_relaxation_time_by_axis_1e18_per_ohm_m_s": {"best conducting": {"300 K": [0.2, 1.9, 13, null], "600 K": [0.18, 1.7, 13, null], "900 K": [0.17, 1.6, 12, null]}, "second": {"300 K": [0.19, 1.7, 12, null], "600 K": [0.17, 1.6, 11, null], "900 K": [0.16, 1.5, 11, null]}, "third": {"300 K": [0.17, 1.5, 10, null], "600 K": [0.15, 1.4, 9.9, null], "900 K": [0.14, 1.3, 9.6, null]}}, "undoped_seebeck_coefficient_microvolt_per_K": {"600 K": -623, "900 K": -415}, "undoped_seebeck_coefficient_with_scattering_by_density_of_states_microvolt_per_K": {"600 K": -847, "900 K": -547}, "undoped_seebeck_coefficient_by_axis_microvolt_per_K": {"best conducting": {"600 K": -412, "900 K": -282}, "second": {"600 K": -802, "900 K": -522}, "third": {"600 K": -694, "900 K": -460}}, "undoped_conductivity_over_relaxation_time_1e18_per_ohm_m_s": {"600 K": 0.00024, "900 K": 0.014}, "undoped_conductivity_over_relaxation_time_by_axis_1e18_per_ohm_m_s": {"best conducting": {"600 K": 0.00028, "900 K": 0.015}, "second": {"600 K": 0.00024, "900 K": 0.014}, "third": {"600 K": 0.00021, "900 K": 0.012}}, "undoped_carriers_of_each_sign_per_cm3": {"600 K": 1200000000000000.0, "900 K": 7.7e+16}, "fermi_level_above_the_conduction_band_bottom_eV": {"300 K": [0.0, 0.11, 0.41, null], "600 K": [-0.07, 0.08, 0.41, null], "900 K": [-0.16, 0.04, 0.39, null]}, "conductivity_mass_in_electron_masses": {"300 K": [0.15, 0.17, 0.24, null], "600 K": [0.17, 0.18, 0.25, null], "900 K": [0.18, 0.19, 0.26, null]}, "seebeck_mass_in_electron_masses": {"300 K": [0.14, 0.15, 0.18, null], "600 K": [0.15, 0.15, 0.19, null], "900 K": [0.16, 0.16, 0.2, null]}, "highest_power_factor_over_relaxation_time_1e10_W_per_m_K2_s": {"300 K": 1.5, "600 K": 4.0, "900 K": 7.3}, "doping_at_that_power_factor_per_cm3": {"300 K": 4e+18, "600 K": 1e+19, "900 K": 3e+19}, "seebeck_coefficient_at_that_power_factor_microvolt_per_K": {"300 K": -138, "600 K": -136, "900 K": -132}, "gap_of_these_bands_eV": 1.04}, "ground_state": {"method": "r²SCAN", "program": "dft", "energy_above_hull_meV_per_atom": 14, "magnetic_order": "none"}, "notes_on_the_results": {"notes": ["The bands are r²SCAN's, corrected by a fit to HSE06's own levels at 40 k-points. Near the edges the fit misses a point that is left out of it by about 6 meV, on average.", "The bands have a gap of 1.04 eV, against a gap of 0.42 eV in r²SCAN with spin–orbit coupling.", "Within 0.3 eV of their bottom, the conduction bands have minima at Γ (one valley).", "The undoped values hang on the gap, and the coefficient above all on the assumption that electrons and holes have the same relaxation time. At 600 and 900 K they hold only for a perfect crystal, since a real one's defects can outnumber so few carriers. At 600 K the coefficient can be tens of μV/K off, since the sums count no state over 18 kT from the Fermi level. At 300 K the gap is too wide for the sums to give them.", "A null Seebeck coefficient at one doping is where the Fermi level would lie over 0.5 eV beyond the gap, which wasn't calculated."]}, "run_times": {"this_property": ["r²SCAN+SOC single point with band energies, 7 runs (8 atoms, 100 k-points): from 26 s (bands at 33 k-points) to 53 s (bands at 63 k-points) on 16 vCPUs, summing to 5.0 min.", "Gaussian-process model of a hybrid's correction to the bands, 3 runs: 2 to 4 s each on 4 vCPUs (AMD EPYC), summing to 10 s.", "HSE06+SOC single point with band energies, 2 runs (8 atoms, 3×3×3 k-mesh, light settings): 1.9 min (bands at 12 k-points) and 4.1 min (bands at 18 k-points) on 16 vCPUs (AMD EPYC).", "BoltzTraP2, band interpolation and Boltzmann transport (8 atoms, 10 bands, 414 irreducible k-points): 27 s on 4 vCPUs (AMD EPYC).", "BoltzTraP2, band interpolation and search for valleys (8 atoms, 10 bands, 414 irreducible k-points): 22 s on 4 vCPUs (AMD EPYC).", "Together these used 3.0 vCPU-hours."]}}